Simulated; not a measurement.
{"formula": "K2MoI4Cl2", "space_group": "C2/m", "property": "refractive index and optical absorption", "method": {"name": "r²SCAN+U+rVV10 by independent particles, moved to HSE06's gap, without excitons, local fields, phonons or spin–orbit coupling", "program": "dft", "known_error": "We have no test on magnets, and in our tests on 54 other crystals with direct gaps over 1.2 eV, it missed the refractive index measured below the gap by 3% on average."}, "notes": ["Spin–orbit coupling, which is left out, may change the gap and this spectrum.", "The onsets share the error of HSE06's gap. In our one test on a magnet of a 4d or 5d metal HSE06's gap was about 2 eV wider than the measured one, and in 44 magnetic insulators of 3d metals it missed by 0.7 eV on average.", "The remaining notes are on the crystal's structure and ground state.", "The ground state's two gaps alone don't show whether spin–orbit coupling has inverted the bands.", "r²SCAN+U+rVV10 can choose the wrong magnetic order, or give one to a crystal that really has none."], "caution": "Some of these results are doubtful; see the notes after them.", "values": {"refractive_index_at_long_wavelengths": 2.27, "electronic_permittivity": 5.16, "refractive_index_at_589_nm": 2.02, "refractive_index_at_589_nm_by_polarisation": {"at 57° from c": 1.79, "along b": 2.09, "at 17° from a": 2.17}, "birefringence_at_long_wavelengths": 0.105, "birefringence_at_589_nm": 0.378, "abbe_number": null, "onset_of_direct_absorption_at_1_per_μm_eV": 1.03, "onset_above_band_gap_eV": 0.18, "onset_of_direct_absorption_at_10_per_μm_eV": 1.48, "direct_absorption_at_589_nm_per_μm": 5.3, "efficiency_of_an_ideal_solar_cell_0.5_μm_thick_by_direct_absorption_percent": 22.4}, "structure": {"cell": {"a": 12.546, "b": 8.041, "c": 7.996, "beta": 129.86}, "sites": [["K", "4i", 0.2508, 0, 0.7956], ["Mo", "2a", 0, 0, 0], ["I", "8j", 0.0333, 0.2452, 0.278], ["Cl", "4i", 0.2428, 0, 0.1937]], "relaxed_in": "r²SCAN+U+rVV10 (U = 2.7 eV on Mo)", "starting_structure": "a calculated one from the Alexandria database"}, "ground_state": {"method": "r²SCAN+U+rVV10", "program": "dft", "energy_above_hull_meV_per_atom": 96, "magnetic_order": "ferromagnetic", "kind_of_order_is_decided_in_this_method": false}, "notes_on_the_results": {"notes": ["Every transition is moved up by 0.64 eV, which makes the least direct gap 0.94 eV, as in HSE06. The band gap in HSE06 is 0.86 eV, and without a phonon or the flip of a spin nothing is absorbed between the two.", "The transition across r²SCAN+U+rVV10's least direct gap, at Γ, is forbidden or nearly so: its Kane energy 2|p|²/m is under 0.01 eV. The first transition at that point whose mean Kane energy is 1 eV or more lies 3.03 eV higher.", "Some polarisation reaches 1 per μm at 0.97 eV, and at 1.43 eV all of them do, a spread of 0.46 eV. The first polarisation lies at 13° from c and the last along b, 90° apart. In between, the strongest absorption falls back to 1.4 per μm, at 1.26 eV.", "Up to 8 eV, the mean ε₂, smoothed by 0.1 eV, has peaks of 4.1 at 1.6 eV and 4.3 at 3.8 eV.", "Light of 589 nm lies above the direct gap, so the index there is the real part of a complex one, which we haven't tested and which can change fast with the wavelength. The mean index rises by 0.2911 from 656 to 486 nm, for an Abbe number of 3.5, which doesn't count, since the crystal absorbs at or near those wavelengths.", "Sunlight (AM1.5G) offers 52.2 mA/cm² above the band gap of 0.86 eV, of which a film 500 nm thick on a mirror, with no reflection at its front, absorbs 43.1 by direct transitions. With only the radiative loss of a perfect absorber with that gap, a film's efficiency would be 22.4%. That is as uncertain as the absorption near the edge.", "The shift exceeds the gap that it corrects, so the strength of the absorption near the edge is uncertain. Where that absorption is strong, the index is uncertain too, even at long wavelengths. In a magnet one shift for all transitions is crude, and those within an ion's own shell, which colour many such crystals, are missing. If p, d or f levels of I form a band edge, spin–orbit coupling mixes them, which can brighten a weak or forbidden transition, though not one that parity forbids, and can shrink the spread between polarisations.", "The remaining notes are on the crystal's structure and ground state.", "The magnetic order is undecided, since the lowest states are too close to rank with confidence.", "The gap depends on the order: in r²SCAN+U+rVV10 and on the same k-points, another state, with opposed spins and no net moment, has a gap that is 0.18 eV wider.", "The gap in r²SCAN+U+rVV10 may be too narrow, but a U on Mo or W can also open a gap in a crystal that is really a metal."]}, "run_times": {"this_property": ["HSE06 single point with band energies, 2 runs (9 atoms, 3×3×3 k-mesh, spin-polarised): 26 s (bands at 6 k-points) and 80 s (bands at 5 k-points) on 16 vCPUs (Intel Xeon).", "PBEsol+U single point, 6 runs (9 atoms, 2×2×2 k-mesh, spin-polarised): 9 to 10 s each on 4 vCPUs (Intel Xeon), summing to 56 s.", "PBEsol+U search for the lowest filling of the orbitals (9 atoms, 2×2×2 k-mesh, spin-polarised, light settings): 32 s on 4 vCPUs (Intel Xeon).", "HSE06 single point (9 atoms, 3×3×3 k-mesh, spin-polarised): 24 s on 16 vCPUs (Intel Xeon).", "r²SCAN+U+rVV10 single point with independent-particle optics (9 atoms, 128 k-points, 117 bands, k·p interpolation between the k-points, spin-polarised): 70 s on 16 vCPUs (Intel Xeon).", "r²SCAN+U+rVV10 single point with independent-particle optics (9 atoms, 128 k-points, 1 k-point for the optics, 18 empty bands, spin-polarised): 42 s on 16 vCPUs (Intel Xeon).", "Together these used 70 vCPU-minutes."]}}